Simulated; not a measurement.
{"formula": "Ba2P2TeO9", "space_group": "P-1", "property": "point defect", "of": {"defect": "N on O's site", "site": ["O", "2i", 0.4688, 0.6999, 0.8051]}, "method": {"name": "r²SCAN supercell at one k-point, searched from several starting structures in PBEsol, corrected for its size, and set against HSE06's band edges", "program": "VASP 6.6.1, with our DFT code for the band edges and the permittivity, and pydefect 0.10.1 for the correction", "known_error": "Twenty-four acceptors' levels were 0.26 eV from measured ones on average, and mostly too deep; formation energies were 0.5 eV off for Schottky and Frenkel pairs, nearly all in halides, and a like calculation of neutral oxygen vacancies was 0.8 eV off."}, "notes": ["N₂ and O₂ are taken as no richer than at 1000 K and 1 bar, and all else is at 0 K.", "The remaining notes are on the crystal's structure and ground state.", "The gap in r²SCAN is typically 20 to 30% too narrow, by our tests."], "caution": "Some of these results are doubtful; see the notes after them.", "values": {"host_band_gap_eV": 5.16, "stable_charges": [1, 0, -1], "transition_levels": [{"charges": "+1/0", "above_valence_band_eV": 0.98, "below_conduction_band_eV": 4.18}, {"charges": "0/-1", "above_valence_band_eV": 1.61, "below_conduction_band_eV": 3.55}], "formation_energy_with_fermi_level_at_valence_band_top_eV": {"+1": 3.01, "0": 3.99, "-1": 5.6}, "formation_energy_with_fermi_level_in_mid_gap_eV": 3.02, "growth_for_these_energies": {"favours_the_defect": "most", "chemical_potentials_from_elements_at_0_K_eV": {"N": -1.03, "O": -1.65}, "in_equilibrium_with": ["N₂ gas at 1000 K and 1 bar", "elemental Te", "solid Ba₂P₂O₇ from the Materials Project"]}, "unpaired_electrons": {"+1": 0, "0": 1, "-1": 0}, "capture_of_a_carrier": {"charge_before": 0, "captures": "electron", "zero_phonon_line_eV": 3.55, "relaxation_energy_eV": 1.44, "mean_phonon_energy_meV": 65, "huang_rhys_factor": 22.2, "classical_barrier_to_nonradiative_capture_eV": 0.77, "emission_peak_if_radiative_eV": 2.11, "emission_width_at_300_K_eV": 0.78}}, "structure": {"cell": {"a": 6.955, "b": 7.407, "c": 8.934, "alpha": 76.84, "beta": 80.1, "gamma": 75.66}, "sites": [["Ba", "2i", 0.1027, 0.3834, 0.2434], ["Ba", "2i", 0.3673, 0.8052, 0.4173], ["P", "2i", 0.1381, 0.1213, 0.6463], ["P", "2i", 0.3775, 0.5193, 0.8172], ["Te", "2i", 0.3525, 0.8883, 0.9555], ["O", "2i", 0.0366, 0.7083, 0.3494], ["O", "2i", 0.0687, 0.9352, 0.6745], ["O", "2i", 0.199, 0.5261, 0.94], ["O", "2i", 0.2767, 0.1104, 0.7763], ["O", "2i", 0.2799, 0.149, 0.4942], ["O", "2i", 0.3302, 0.5211, 0.6568], ["O", "2i", 0.3792, 0.0726, 0.0998], ["O", "2i", 0.4476, 0.6544, 0.1439], ["O", "2i", 0.4688, 0.6999, 0.8051]], "relaxed_in": "r²SCAN", "starting_structure": "a calculated one from the Materials Project"}, "ground_state": {"method": "r²SCAN", "program": "our DFT code", "energy_above_hull_meV_per_atom": 0, "magnetic_order": "none"}, "notes_on_the_results": {"notes": ["Charges from +1 to −1 were calculated, in a supercell of 84 atoms whose images lie 10.3 Å apart. There, at one mean-value k-point, away from Γ, VASP relaxed eleven defect structures with PBEsol, and then, with r²SCAN, the best at each charge that the defect held. A relaxation stops, often at its first step in the second functional, once it is predicted to gain under 4 meV more in the first or 8 meV in the second, and that gain is counted. One that runs out of steps may have up to 50 meV left. The size correction (after Kumagai and Oba) uses a static permittivity of 8.0 to 15.3 by axis. Of three sites it is on the one that is lowest at a charge of −1, by 1.38 and 1.66 eV in PBEsol. Its other charges were started only there, and on another site its levels may differ. Of the nine sites that O has, only three were calculated.", "Aligned by the mean electrostatic potential, HSE06's valence-band top lies 0.75 eV below r²SCAN's, and its conduction-band bottom 0.31 eV above r²SCAN's, whose gap is 4.10 eV with the supercell's settings. These values leave out spin–orbit coupling, which narrows the ground state's gap by 0.03 eV. Unless it is said below, a deep level stays put while those edges move, so its depth changes by that edge's shift.", "At a charge of −1, it has 1 P at 1.62 Å and 1 Te at 1.93 Å, where O had 1 P at 1.59 Å and 1 Te at 2.08 Å. At a charge of 0, with one unpaired electron and 71% of the atoms' spin on one N, it has 1 P at 1.68 Å and 1 Te at 2.10 Å, where O had 1 P at 1.59 Å and 1 Te at 2.08 Å. At a charge of +1, it has 1 P at 1.66 Å and 1 Te at 1.88 Å, where O had 1 P at 1.59 Å and 1 Te at 2.08 Å.", "At a charge of 0 the defect can capture an electron from the conduction-band bottom, which frees 3.55 eV. The atoms then move, by 3.7 amu^½ Å in mass-weighted distance, and give 1.44 eV to phonons, so the emission peaks at 2.11 eV. Of that relaxation, 0.44 eV is the correction for the cell's size, mostly for the ions' polarisation beyond it. The motion and its forces are only those within the cell. By the forces that set off that motion, the phonons' mean energy is 65 meV, and so the Huang–Rhys factor is 22. That makes the band 0.72 eV wide at half its height in the cold, and 0.78 eV at 300 K. The two states' parabolas cross 0.77 eV up, which is the classical barrier to capture without light. Any error in HSE06's gap passes into these energies. Stiff modes rule the phonons' mean energy, so the Huang–Rhys factor is a lower bound. The electron is taken from its band's edge, though by this method it first traps itself in this crystal, by 1.51 eV, which would lower the zero-phonon line by as much. In our tests in GaN, this method's emission peaks were 0.15 to 0.9 eV too low.", "By this method, the last hole at a charge of +1 is bound hardly more deeply, if at all, than one that traps itself in the perfect crystal, which gains 1.00 eV with its self-interaction avoided. So it may belong or pass to the host, and that charge may not be stable. Only the nearest neighbours are listed, so longer bonds may be left out. HSE06 often makes so wide a gap too narrow, by a few tenths of an eV or, in the widest, by over 2 eV, so levels may lie further from one edge or both than is given, and one just inside the true gap may be missed. The edges' error also passes into the formation energies of charged states, and of those with a shallow or localised carrier."]}, "run_times": {"this_property": ["Our DFT code, r²SCAN single point (28 atoms, 24 k-points): 24 s on 4 vCPUs (AMD EPYC).", "Our DFT code, HSE06 single point with band energies (28 atoms, 18 k-points, bands at 3 k-points): 4.6 min on 16 vCPUs (AMD EPYC).", "Our DFT code, r²SCAN single point with band energies (28 atoms, 48 k-points, bands at 4 k-points): 13 s on 16 vCPUs (AMD EPYC).", "Our DFT code, r²SCAN DFPT Γ-point phonons, permittivity and Born charges with their ground state (28 atoms, 24 k-points, further k-points of its own for the field's response): 83 s on 16 vCPUs (AMD EPYC).", "pydefect, finite-size charge corrections, 12 runs: 2 to 3 s each on 4 vCPUs (AMD EPYC), summing to 30 s.", "Its runs, timed or not, include those on the perfect crystal, and any on an element, but not those behind its hull of competing phases."]}}